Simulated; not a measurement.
{"series": "A surface atom desorbs with its end groups (the surface: bare InAs(110); the earlier steps: 3 × X₂ on one In; what leaves with it: X₃; the atom: In)", "what_changes": "the halogen X", "about": "These values are gathered from the members' own records, and the series may have further members that aren't given here. A pair of members is compared in the methods that have both. The methods disagree on it if two put it in opposite orders, each by more than any stated margin, and it's otherwise too close to tell if one is within that margin. Signs are counted likewise. A percentage is null where the mean size is within the margin. Agreement between methods doesn't show that they're right.", "quantities": [{"quantity": "the largest rise on the whole way from the reactants to the products, any desorption included, in eV", "methods_and_checks": ["Plane-wave PAW DFT on slabs in the DFT code, with no zero-point terms. A learned potential proposed the structures, r²SCAN+rVV10 converged them, and any other method is a single point on those. This sort of step hasn't been checked against measurements. Where 17 saddles from the same search were set against experiments, mostly for small molecules on silicon and metals, r²SCAN+rVV10's energy from the gas was off by 0.38 eV on average (70% of their mean size), and too low in 16. RPBE has no dispersion term, so can put a state that dispersion binds, as it does a large adsorbed molecule, far too high. The methods' agreement is therefore also counted without it."], "agreement": {"margin": 0.03, "all methods but RPBE": {"on_each_pair's_order": {"agree": 3, "disagree": 0}}, "all methods": {"on_each_pair's_order": {"agree": 2, "disagree": 0, "too_close_to_tell": 1}}, "HSE06-D3(BJ) against r²SCAN+rVV10": {"on_each_pair's_order": {"agree": 3, "disagree": 0}, "mean_difference": 0.12, "mean_absolute_difference_as_percent_of_the_mean_size": 12.2}, "rev-vdW-DF2 against r²SCAN+rVV10": {"on_each_pair's_order": {"agree": 3, "disagree": 0}, "mean_difference": -0.297, "mean_absolute_difference_as_percent_of_the_mean_size": 17.0}, "ωB97M-V against r²SCAN+rVV10": {"on_each_pair's_order": {"agree": 3, "disagree": 0}, "mean_difference": 0.0267, "mean_absolute_difference_as_percent_of_the_mean_size": 6.1}, "RPBE against r²SCAN+rVV10": {"on_each_pair's_order": {"agree": 2, "disagree": 0, "too_close_to_tell": 1}, "mean_difference": -1.24, "mean_absolute_difference_as_percent_of_the_mean_size": 70.9}}}, {"quantity": "the reaction energy, in eV"}]}